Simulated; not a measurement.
{"formula": "InAlP2", "space_group": "P-4m2", "property": "point defect", "of": {"defect": "Al vacancy"}, "method": {"name": "r²SCAN supercell at one k-point, searched from several starting structures in PBEsol, corrected for its size, and set against HSE06's band edges, with the energies of the states that are stable or nearly so from a larger supercell of 96 atoms", "program": "VASP 6.6.1, with our DFT code for the band edges and the permittivity, and pydefect 0.10.1 for the correction", "known_error": "This sort of defect wasn't checked systematically, but donors' levels deeper than 0.1 eV were 0.4 eV from measured ones on average, and anion vacancies' 0.6 eV; formation energies were 0.5 eV off for Schottky and Frenkel pairs, nearly all in halides, and a like calculation of neutral oxygen vacancies was 0.8 eV off; those tests had no larger supercell."}, "notes": ["The remaining notes are on the crystal's structure and ground state.", "The gap in r²SCAN is typically 20 to 30% too narrow, by our tests."], "caution": "Some of these results are doubtful; see the notes after them.", "structure": {"cell": {"a": 4.017, "c": 5.693}, "sites": [["In", "1a", 0, 0, 0], ["Al", "1c", 0.5, 0.5, 0.5], ["P", "2g", 0, 0.5, 0.2725]], "relaxed_in": "r²SCAN", "starting_structure": "a calculated one, made by putting other elements into a structure from the Materials Project or the Crystallography Open Database and relaxing it with the learned potential PET-OMat"}, "values": {"host_band_gap_eV": 2.27, "stable_charges": [3, 1, -2, -3], "transition_levels": [{"charges": "+3/+1", "above_valence_band_eV": 0.26, "below_conduction_band_eV": 2.01}, {"charges": "+1/-2", "above_valence_band_eV": 1.24, "below_conduction_band_eV": 1.03}, {"charges": "-2/-3", "above_valence_band_eV": 1.32, "below_conduction_band_eV": 0.95}], "formation_energy_with_fermi_level_at_valence_band_top_eV": {"+3": 1.29, "+2": 1.71, "+1": 1.81, "0": 3.33, "-1": 4.49, "-2": 5.52, "-3": 6.84}, "formation_energy_with_fermi_level_in_mid_gap_eV": 2.94, "growth_for_these_energies": {"favours_the_defect": "most", "chemical_potentials_from_elements_at_0_K_eV": {"Al": -1.49}, "in_equilibrium_with": ["the phases into which the crystal would decompose, in its place", "elemental P", "solid AlP from the Materials Project"]}, "opposite_growth": {"chemical_potentials_from_elements_at_0_K_eV": {"Al": -0.74}, "in_equilibrium_with": ["the phases into which the crystal would decompose, in its place", "elemental In", "solid AlP from the Materials Project", "solid InP from the Materials Project"], "adds_to_formation_energy_eV": 0.76}, "unpaired_electrons": {"+3": 0, "+1": 0, "-2": 1, "-3": 0}, "capture_of_a_carrier": {"charge_before": -1, "captures": "electron", "zero_phonon_line_eV": 1.24, "relaxation_energy_eV": 0.2, "mean_phonon_energy_meV": 25, "huang_rhys_factor": null, "classical_barrier_to_nonradiative_capture_eV": null, "emission_peak_if_radiative_eV": 1.05, "emission_width_at_300_K_eV": 0.25}}, "ground_state": {"method": "r²SCAN", "program": "our DFT code", "energy_above_hull_meV_per_atom": 14, "magnetic_order": "none"}, "notes_on_the_results": {"notes": ["Charges from +3 to −3 were calculated, in a supercell of 48 atoms whose images lie 10.6 Å apart. There, at one mean-value k-point, away from Γ, VASP relaxed 39 defect structures with PBEsol, and then, with r²SCAN, the best at each charge that the defect held. A relaxation stops, often at its first step in the second functional, once it is predicted to gain under 4 meV more in the first or 8 meV in the second, and that gain is counted. One that runs out of steps may have up to 50 meV left. The size correction (after Kumagai and Oba) uses a static permittivity of 10.9.", "Aligned by the mean electrostatic potential, HSE06's valence-band top lies 0.28 eV below r²SCAN's, and its conduction-band bottom 0.08 eV above r²SCAN's, whose gap is 1.92 eV with the supercell's settings. Unless it is said below, a deep level stays put while those edges move, so its depth changes by that edge's shift.", "With r²SCAN, VASP also relaxed the states that are stable or nearly so in a larger supercell, of 96 atoms whose images lie 13.9 Å apart, and corrected them likewise. That changed their energies by −0.01 eV at +3, −0.02 eV at +2, +0.01 eV at +1, +0.11 eV at 0, −0.03 eV at −1, −0.07 eV at −2, −0.11 eV at −2 with the hole trapped and −0.13 eV at −3. The results include those changes, while the structures, the relaxation that follows a capture and any other state's energy are the first cell's. Counting from the valence-band top, the first cell alone gave (+3/+1) at 0.24 eV; (+1/−2) at 1.26 eV; (−2/−3) at 1.38 eV.", "The level (+3/+1) takes more than one electron at once (negative U), and there the charge +2 lies 0.16 eV higher. The level (+1/−2) takes more than one electron at once (negative U), and there the charge 0 lies 0.28 eV higher and −1 lies 0.21 eV higher.", "At a charge of −3, its 4 nearest P (at first 2.39 Å away) move about 0.1 Å inwards. At a charge of −2, with one unpaired electron and 56% of the atoms' spin on one P, its 4 nearest P (at first 2.39 Å away) move by up to 0.1 Å outwards and 0.1 Å inwards. At a charge of +1, one P atom nearby moves 2.4 Å, into the empty site, and then has 3 P at 2.24 to 2.28 Å. At a charge of +3, one P atom nearby moves 2.4 Å, into the empty site, and then has 3 P at 2.24 to 2.28 Å.", "These energies put the crystal 14 meV per atom above its competing phases of other formulas, which is within the functional's error, so it is taken as level with them, which narrows the chemical potentials' range or fixes them.", "At a charge of −1 the defect can capture an electron from the conduction-band bottom, which frees 1.24 eV. The atoms then move, by 2.5 amu^½ Å in mass-weighted distance, and give 0.20 eV to phonons, so the emission peaks at 1.05 eV. Of that relaxation, 0.06 eV is the correction for the cell's size, mostly for the ions' polarisation beyond it. The motion and its forces are only those within the cell. By the forces that set off that motion, the phonons' mean energy is 25 meV. That makes the band 0.16 eV wide at half its height in the cold, and 0.25 eV at 300 K. The classical barrier to capture and the Huang–Rhys factor are too sensitive to the small forces that were left on the initial structure to be given. Any error in HSE06's gap passes into these energies. This capture is at the level (−1/−2), 1.03 eV above the valence-band top and 1.24 eV below the conduction-band bottom. That isn't among the levels above, since the state at a charge of −1 misses being stable by 0.21 eV where it comes nearest. In that state, with two unpaired electrons and 60% of the atoms' spin on two P, its 4 nearest P (at first 2.39 Å away) move by up to 0.1 Å outwards and 0.1 Å inwards. Stiff modes rule the phonons' mean energy, so a Huang–Rhys factor made from it would be a lower bound. In our tests in GaN, this method's emission peaks were 0.15 to 0.9 eV too low.", "At a charge of −1 or above, the vacancy's holes can bond the anions around it in many ways. So further starting structures brought those anions together, or moved one towards the empty site. The most promising new structures, if any, were also relaxed in r²SCAN, and count where it finds them clearly lower. A still lower one isn't ruled out. That near the valence-band top, and at so high a charge, (+3/+1) may not lie in the gap at all, given the error of the correction for the cell's size.", "The size correction reaches 2.1 eV in the first supercell, so the energy at a charge of −3 is less sure. The level (+3/+1) lies inside r²SCAN's own valence band, and would leave the gap if it moved with that edge to HSE06's. Each charge's spin was chosen at a k-point that splits degenerate levels, and in PBEsol unless another came close there, so a higher one may be the true one. At a charge of +1 and +3 it has in effect become P on Al's site beside a vacancy of P. No barrier to that change was calculated, so a plain vacancy may persist, with other levels. Only the nearest neighbours are listed, so longer bonds may be left out.", "The charge −2 is stable by only 0.06 eV, which is within this method's error, so it may not be stable at all.", "The remaining notes are on the crystal's structure and ground state.", "Another structure of this formula, one from Alexandria in space group I-42d, lies 14 meV per atom below the crystal."]}, "run_times": {"this_property": ["Our DFT code, r²SCAN single point (4 atoms, 96 k-points): 8 s on 4 vCPUs (Intel Xeon Platinum 8259CL).", "Our DFT code, HSE06 single point with band energies (4 atoms, 108 k-points, bands at 2 k-points): 9 s on 16 vCPUs (AMD EPYC).", "Our DFT code, r²SCAN single point with band energies (4 atoms, 245 k-points, bands at 4 k-points): 7 s on 4 vCPUs (AMD EPYC 7R43).", "Our DFT code, r²SCAN DFPT Γ-point phonons, permittivity and Born charges with their ground state (4 atoms, 150 k-points, 700-point k-mesh for the density and further k-points of its own for the field's response): 51 s on 4 vCPUs (Intel Xeon).", "pydefect, finite-size charge corrections, 58 runs: 1 to 4 s each on 4 vCPUs, summing to 2.2 min.", "Its runs, timed or not, include those on the perfect crystal, and any on an element, but not those behind its hull of competing phases."]}}